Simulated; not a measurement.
{"formula": "Ca2IrGa12", "space_group": "P4/mmm", "property": "optical response and colour of a metal", "method": {"name": "r²SCAN", "program": "dft", "known_error": "In our tests on 21 metals, its reflectance near 633 nm missed the measured one by 4 percentage points in the median, but by 19 to 28 in copper, TiN and AuAl₂, and in an earlier test by 38 in VN."}, "notes": ["The spectrum is that of independent particles, without local fields or spin–orbit coupling. The free electrons' damping isn't calculated, but taken as 0.1 eV. The transitions between bands are smeared by 0.1 eV, and their lifetimes, which would smooth peaks and dips, are left out.", "A reflectance is a flat surface's at normal incidence, and the colour is that of its mirror reflection in daylight. They and ε are means over polarisations. The film is free-standing and has that mean ε, and the sunlight is AM1.5G. The sphere is far smaller than the wavelength, and a value for a range is a mean over photon energy. The dip is the lowest clear local minimum from 390 to 750 nm, and its place is only rough.", "The lowest plasmon is taken as the first energy at which ε₁ rises through zero with an ε₂ under 2, or under 5 if that zero is sharp. The strongest peak of energy loss can lie far higher. Over 8 eV ε₁ often grazes zero, so the plasmon can be many eV wide, and another zero could have counted. Its energy hasn't been tested against measurement."], "values": {"unscreened_plasma_energy_of_free_electrons_eV": 4.93, "least_unscreened_plasma_energy_over_polarisations_eV": 2.59, "polarisation_of_plasmon_and_onset": "across c", "lowest_plasmon_eV": 14.06, "interband_onset_eV": null, "reflectance_percent": {"450 nm": 61, "550 nm": 60, "633 nm": 56, "650 nm": 55}, "permittivity_at_633_nm": {"ε1": 2.8, "ε2": 26}, "dip_in_reflectance": {"wavelength_nm": 660, "reflectance_percent": 55}, "interband_ε2": {"0.5 eV": 46, "0.75 eV": 42, "1 eV": 34, "1.25 eV": 27, "1.5 eV": 29, "2 eV": 26, "3 eV": 18, "5 eV": 6.3}, "colour_CIELAB": {"L*": 82, "a*": -3, "b*": -1, "C*": 3}, "sunlight_absorbed_by_an_opaque_piece_percent": 37, "daylight_through_a_10_nm_film_percent": 16, "width_of_hyperbolic_range_eV": 0.0, "absorption_of_a_small_sphere_in_water_um2_per_um3": {"400 to 700 nm": 12, "700 to 1350 nm": 4.9}, "mean_interband_ε2_from_800_to_2500_nm": 35}, "structure": {"cell": {"a": 4.218, "c": 16.186}, "sites": [["Ca", "2g", 0, 0, 0.2478], ["Ir", "1a", 0, 0, 0], ["Ga", "2h", 0.5, 0.5, 0.1847], ["Ga", "2h", 0.5, 0.5, 0.3355], ["Ga", "4i", 0, 0.5, 0.0872], ["Ga", "4i", 0, 0.5, 0.4238]], "relaxed_in": "r²SCAN", "starting_structure": "a calculated one from the Alexandria database"}, "ground_state": {"method": "r²SCAN", "program": "dft", "energy_above_hull_meV_per_atom": 17, "magnetic_order": "none"}, "notes_on_the_results": {"notes": ["The free electrons' plasma energy is 4.93 eV (5.8 across c and 2.6 along c). The plasmon is given for light polarised across c, where the crystal conducts best. That polarisation's ε₁ first rises through zero at 1.82 eV, but with an ε₂ of 23 that is too damped to count as a plasmon. The lowest zero that is sharp, or has little loss, is the plasmon at 14.06 eV.", "For light polarised across c, the ε₂ of the transitions between bands is already over 1 at 0.3 eV, the lowest energy that is looked at, so no onset is given. A clear window, in which it stays under 1 just above the plasmon, is looked for only where the plasmon lies under 5 eV.", "At 633 nm, depending on the polarisation, it reflects 57% across c and 54% along c, a contrast of 2 points by the unrounded values.", "The absorption of a small sphere of it in water has no strong, clear peak between 0.5 and 5 eV, but rises to 78 μm² per μm³ by 5 eV. The sphere's plasmon needs ε₁ near −3.5 and a small ε₂.", "From 0.35 eV to 0.96 eV, ε₁ is negative for one polarisation and positive for another, and that is the widest of several such stretches. But to count as hyperbolic it has to be larger in size than ε₂ in both, and no such range is 0.05 eV wide. Within that stretch it comes nearest at 0.68 eV, where ε is −56 + 45i across c and 29 + 60i along c.", "The remaining notes are on the crystal's structure and ground state.", "The crystal's relaxation began in space group P4/nbm with 30 atoms in the primitive cell, and ended within 0.03 Å of the higher symmetry of space group P4/mmm."]}, "run_times": {"this_property": ["r²SCAN single point with independent-particle optics (15 atoms, 200 k-points, 198 bands, k·p interpolation between the k-points): 2.6 min on 4 vCPUs (Intel Xeon)."]}}